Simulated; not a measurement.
{"material": "amorphous SiO₂/largely crystalline HfO₂ with an oxide layer of 75% Ga and 25% Pr", "family": "dipole layers between amorphous silica and largely crystalline hafnia", "design": {"dopant": "Ga", "codopant": "Pr", "share": 25}, "added_cations_1e14_per_cm2": {"Ga": 5.44, "Pr": 1.81}, "method": "Learned potentials made this structure. NEP89 quenched the two films, and PET-MAD relaxed them, and then, with every mass set to 25 u, melted the middle of the stack at 5000 K, held it at 3200 K for 4.5 ps, cooled it to 1400 K in 9 ps and then to 100 K, and relaxed it. r²SCAN in our DFT code at 500 eV (PAW, Γ point, dipole correction) then relaxed it for up to 12 steps, towards 0.12 eV/Å. Atoms tagged 0 stayed where the potentials put them, and those tagged 2 moved as one body. The undoped stacks' and crystalline oxides' values were calculated beforehand in our DFT code, with the same PAW files. A threshold shift is the vacuum step of a blank, which is the same stack with a layer of HfO₂, less this stack's. The learned potential is poor for open 4f shells, so it melted La in place of Pr, and only the DFT relaxation tells the two apart. There Pr is trivalent, with its 4f electrons held in the core, so their levels are left out of the gap.", "check_against_measurements": "This method missed its check: for six elements, differences between mean shifts were 0.32 V off, where 0.25 was allowed and predicting no change gives 0.44. That supports a large change's direction, and not its size. The other quantities are unchecked. No measured shift was compared for Ga. No measured shift was compared for Pr.", "limits": "There is no silicon channel, gate metal or fixed charge, and the layer was put at the interface by hand. The potentials have no explicit long-range electrostatics. PET-MAD's energies favour large dipoles more than r²SCAN's do, so it probably exaggerates differences between layers. The slab's free faces can set its gap. The melt's height is fixed by an assumed volume for each oxide, which the added thickness mostly repeats.", "note": "This is one small glass. Its step scatters from glass to glass by 0.6 to 1.2 V, depending on the layer, so only the mean of many is a prediction. A state's shares are as our DFT code divides it among the atoms, and another division would give other shares.", "caution": "Some of these results are doubtful; see the notes after them.", "zero_of_the_shifts": "The blank only adds HfO₂ to HfO₂, which should shift nothing, yet its vacuum step lies 0.26 ± 0.05 V from that of the stack with no layer, for an unknown cause. So the zero of these shifts is unsure by about that much, and those from the blank were mostly more negative than the measured ones. This layer's mean shift is negative from the blank and positive from the stack with no layer, so the calculation doesn't show which way it moves a threshold.", "threshold_shift_of_all_cells_V": {"mean": -0.034, "standard_error": 0.068, "cells": 127, "mean_from_the_stack_with_no_layer": 0.227}, "r2SCAN": {"vacuum_step_hafnia_less_silica_eV": -0.505, "slab_gap_eV": 3.97, "highest_filled_state_shares": {"O": 0.94, "Si": 0.03, "Hf": 0.02, "Ga": 0.02, "Pr": 0.0}, "lowest_empty_state_shares": {"O": 0.58, "Si": 0.02, "Hf": 0.14, "Ga": 0.23, "Pr": 0.02}, "threshold_shift_V": 0.051, "largest_force_left_eV_per_angstrom": 1.972, "dopants": {"Ga": {"effective_coordination_number": 4.25, "oxygen_bond_angstrom": 1.891, "share_of_its_oxygens_on_Si": 0.23, "share_of_its_oxygens_on_Hf": 0.77}, "Pr": {"effective_coordination_number": 5.82, "oxygen_bond_angstrom": 2.451, "share_of_its_oxygens_on_Si": 0.45, "share_of_its_oxygens_on_Hf": 0.64}}, "Si_O_Si_bridges": 42, "oxygens_on_one_Si": 12, "O_O_bonds": 0}, "structure_from_the_learned_potentials": {"cell_angstrom": [10.5, 10.5, 29.0], "elements": "O O Si Si Si O O O Si O O Si O O Si O Si O Si Si O O O O O Si O Si O O O O Si O Si Si O O Si O O O O Si O O O O O O Si O O Si O O O O O O Si O Si O Si Si O O O Si Si O O O O O O O Hf O O Hf O Hf O Hf Hf O Hf O Hf Hf O O Hf O O O Hf O O O O O O Hf O O Hf O O Hf O O Hf O Hf O Hf O Hf Hf Hf O Hf O Hf O O O Hf O O O O O O O O O Hf O O Hf O Ga Ga Ga Pr O O Ga O O O Ga O O O Ga O Pr O O", "tags": "11100011100110011011101000011110000000100010011110101111001111101011100022111121112122111221121122212221122111211111211112212211121212112211111211111111111111111111", "positions_angstrom": [[1.123, 8.513, 12.488], [7.86, 2.957, 11.513], [0.086, 5.273, 10.634], [5.177, 0.056, 6.943], [10.236, 8.836, 7.329], [8.065, 0.122, 8.642], [3.155, 8.226, 11.006], [1.552, 10.29, 10.552], [6.067, 0.577, 15.115], [1.141, 4.42, 7.722], [4.697, 5.555, 5.762], [1.39, 3.094, 12.051], [7.399, 7.001, 18.502], [2.021, 5.082, 5.358], [1.091, 3.98, 6.156], [1.228, 4.741, 11.72], [2.252, 9.388, 11.715], [6.965, 6.523, 6.906], [9.105, 10.077, 9.771], [4.852, 4.98, 9.558], [0.957, 6.092, 9.528], [5.476, 10.496, 8.506], [8.046, 6.828, 9.311], [4.266, 1.364, 6.544], [8.49, 2.088, 6.913], [3.159, 6.142, 5.888], [2.283, 10.496, 5.572], [5.291, 0.109, 10.085], [9.885, 3.846, 10.218], [1.888, 2.368, 10.663], [5.01, 6.518, 10.101], [9.384, 10.019, 6.533], [2.674, 8.983, 6.086], [4.204, 9.258, 6.664], [2.622, 1.268, 6.556], [8.585, 3.684, 6.569], [8.774, 4.814, 7.75], [2.877, 6.382, 7.475], [2.308, 1.023, 9.793], [6.706, 0.15, 6.337], [2.934, 7.616, 5.204], [1.292, 8.655, 6.918], [10.092, 9.606, 14.309], [8.154, 0.487, 7.064], [1.854, 2.555, 5.978], [8.574, 8.938, 10.821], [3.236, 4.745, 9.429], [5.548, 2.878, 12.832], [5.531, 3.871, 10.51], [9.471, 7.399, 7.136], [6.254, 2.722, 11.42], [7.084, 4.106, 5.979], [7.204, 6.909, 11.93], [9.342, 2.531, 11.09], [6.22, 1.216, 10.791], [4.73, 1.389, 14.598], [10.009, 3.853, 5.723], [5.543, 4.683, 8.126], [0.491, 6.95, 14.362], [9.643, 6.388, 11.294], [8.332, 7.293, 10.861], [4.737, 7.166, 12.676], [0.741, 8.529, 14.069], [2.164, 1.002, 8.116], [4.722, 7.752, 11.138], [2.068, 5.464, 8.539], [10.376, 2.542, 12.383], [3.822, 0.75, 10.233], [7.364, 0.362, 14.207], [8.352, 6.4, 7.768], [6.032, 5.204, 6.652], [10.206, 9.215, 8.909], [9.376, 3.27, 22.151], [1.87, 10.13, 21.532], [9.667, 1.625, 20.049], [6.846, 1.388, 18.87], [6.997, 6.973, 15.059], [1.71, 3.346, 17.832], [3.313, 8.53, 21.981], [4.626, 5.191, 14.308], [2.053, 5.11, 15.787], [8.957, 8.426, 18.327], [9.955, 8.614, 23.796], [5.748, 3.727, 20.797], [1.901, 1.535, 23.457], [3.082, 1.494, 21.794], [3.3, 10.424, 14.853], [4.911, 5.558, 21.044], [3.184, 4.646, 17.773], [4.13, 3.312, 21.947], [8.688, 1.351, 21.947], [0.573, 10.469, 19.918], [2.949, 8.093, 20.0], [6.812, 4.686, 22.692], [5.928, 0.102, 20.875], [7.895, 9.113, 20.036], [9.767, 6.964, 21.91], [7.214, 7.677, 23.722], [5.938, 6.55, 22.771], [9.584, 3.348, 18.172], [9.881, 10.105, 21.656], [1.506, 3.486, 21.658], [1.982, 8.582, 23.611], [4.754, 3.762, 18.933], [9.5, 1.027, 10.467], [0.627, 6.856, 23.371], [1.724, 6.746, 21.672], [1.8, 1.621, 20.081], [8.418, 5.087, 18.515], [2.346, 4.897, 19.785], [1.894, 4.961, 23.68], [5.043, 1.871, 17.991], [7.262, 4.534, 17.019], [10.48, 8.474, 16.708], [8.615, 1.604, 18.022], [4.715, 7.717, 17.133], [8.721, 5.174, 21.912], [7.597, 4.412, 20.144], [0.757, 3.345, 19.68], [4.061, 0.274, 17.238], [1.109, 6.717, 19.683], [3.024, 5.106, 21.972], [0.513, 3.318, 23.352], [0.066, 8.433, 19.663], [8.384, 8.473, 22.317], [9.897, 1.353, 23.639], [0.598, 6.507, 16.362], [10.183, 5.089, 20.169], [7.8, 9.202, 16.651], [7.38, 10.267, 22.315], [3.729, 8.998, 18.281], [9.917, 5.144, 23.692], [1.834, 9.923, 18.318], [5.398, 8.322, 21.534], [7.426, 6.838, 21.288], [4.53, 1.377, 20.046], [3.943, 6.697, 23.032], [4.309, 10.454, 22.219], [2.129, 8.741, 14.984], [5.414, 9.333, 19.263], [5.435, 3.471, 14.718], [2.08, 6.569, 17.868], [6.803, 1.999, 21.456], [0.689, 10.203, 23.245], [2.159, 3.219, 13.46], [6.209, 8.21, 16.206], [8.711, 10.258, 15.261], [7.938, 5.348, 15.52], [0.736, 3.005, 15.576], [9.414, 1.288, 16.125], [5.316, 9.596, 15.219], [6.257, 6.274, 13.417], [4.285, 3.345, 16.521], [2.984, 10.264, 12.889], [1.69, 0.808, 15.713], [0.769, 10.138, 16.838], [7.11, 4.583, 14.095], [5.514, 9.135, 10.761], [6.484, 1.593, 16.349], [6.46, 7.826, 19.939], [9.903, 6.499, 18.103], [2.641, 5.832, 13.522], [9.778, 10.44, 18.205], [9.738, 5.081, 15.814]]}, "structure_after_r2SCAN": {"cell_angstrom": [10.5, 10.5, 29.0], "elements": "O O Si Si Si O O O Si O O Si O O Si O Si O Si Si O O O O O Si O Si O O O O Si O Si Si O O Si O O O O Si O O O O O O Si O O Si O O O O O O Si O Si O Si Si O O O Si Si O O O O O O O Hf O O Hf O Hf O Hf Hf O Hf O Hf Hf O O Hf O O O Hf O O O O O O Hf O O Hf O O Hf O O Hf O Hf O Hf O Hf Hf Hf O Hf O Hf O O O Hf O O O O O O O O O Hf O O Hf O Ga Ga Ga Pr O O Ga O O O Ga O O O Ga O Pr O O", "tags": "11100011100110011011101000011110000000100010011110101111001111101011100022111121112122111221121122212221122111211111211112212211121212112211111211111111111111111111", "positions_angstrom": [[1.302, 8.183, 12.194], [7.881, 2.987, 11.398], [0.068, 5.298, 10.606], [5.177, 0.056, 6.943], [10.236, 8.836, 7.329], [8.065, 0.122, 8.642], [3.265, 8.252, 10.627], [1.531, 10.251, 10.465], [6.019, 0.369, 14.762], [1.141, 4.42, 7.722], [4.697, 5.555, 5.762], [1.389, 3.081, 11.935], [7.116, 6.651, 17.991], [2.021, 5.082, 5.358], [1.091, 3.98, 6.156], [1.228, 4.729, 11.653], [2.309, 9.246, 11.484], [6.965, 6.523, 6.906], [9.12, 10.094, 9.76], [4.866, 5.012, 9.544], [0.939, 6.116, 9.501], [5.476, 10.496, 8.506], [8.061, 6.871, 9.276], [4.266, 1.364, 6.544], [8.49, 2.088, 6.913], [3.159, 6.142, 5.888], [2.283, 10.496, 5.572], [5.303, 0.142, 10.082], [9.917, 3.854, 10.16], [1.85, 2.356, 10.558], [5.11, 6.565, 9.922], [9.384, 10.019, 6.533], [2.674, 8.983, 6.086], [4.204, 9.258, 6.664], [2.622, 1.268, 6.556], [8.585, 3.684, 6.569], [8.774, 4.814, 7.75], [2.877, 6.382, 7.475], [2.313, 0.995, 9.765], [6.706, 0.15, 6.337], [2.934, 7.616, 5.204], [1.292, 8.655, 6.918], [9.931, 9.199, 13.729], [8.154, 0.487, 7.064], [1.854, 2.555, 5.978], [8.607, 8.971, 10.817], [3.241, 4.78, 9.454], [5.64, 2.733, 12.835], [5.504, 3.969, 10.605], [9.471, 7.399, 7.136], [6.276, 2.747, 11.401], [7.084, 4.106, 5.979], [7.089, 7.04, 11.759], [9.353, 2.55, 11.023], [6.233, 1.291, 10.682], [4.685, 1.232, 14.43], [10.009, 3.853, 5.723], [5.543, 4.683, 8.126], [0.514, 6.683, 14.036], [9.582, 6.37, 11.282], [8.328, 7.343, 10.812], [4.637, 7.04, 12.467], [0.725, 8.264, 13.719], [2.164, 1.002, 8.116], [4.788, 7.763, 10.979], [2.068, 5.464, 8.539], [10.375, 2.56, 12.343], [3.82, 0.758, 10.228], [7.306, 0.178, 13.832], [8.352, 6.4, 7.768], [6.032, 5.204, 6.652], [10.206, 9.215, 8.909], [9.147, 2.947, 21.696], [1.641, 9.807, 21.077], [9.518, 1.37, 19.665], [6.582, 0.9, 18.532], [7.002, 6.908, 14.741], [1.406, 3.101, 17.449], [3.084, 8.208, 21.525], [4.682, 5.094, 14.276], [1.931, 4.88, 15.544], [8.716, 8.121, 17.939], [9.726, 8.291, 23.34], [5.57, 3.434, 20.432], [1.672, 1.212, 23.002], [2.853, 1.171, 21.339], [3.242, 10.282, 14.653], [4.703, 5.27, 20.587], [2.95, 4.362, 17.446], [3.901, 2.989, 21.491], [8.458, 1.028, 21.491], [0.368, 10.154, 19.464], [2.682, 7.82, 19.574], [6.582, 4.363, 22.236], [5.715, -0.286, 20.396], [7.584, 8.759, 19.606], [9.538, 6.641, 21.454], [6.984, 7.354, 23.267], [5.709, 6.227, 22.315], [9.183, 2.92, 17.615], [9.652, 9.782, 21.2], [1.276, 3.163, 21.202], [1.753, 8.259, 23.155], [4.549, 3.378, 18.597], [9.542, 1.05, 10.416], [0.398, 6.534, 22.915], [1.495, 6.423, 21.217], [1.606, 1.311, 19.615], [8.145, 4.72, 17.94], [2.147, 4.645, 19.378], [1.664, 4.638, 23.225], [4.799, 1.495, 17.678], [6.963, 4.216, 16.284], [10.203, 8.262, 16.267], [8.268, 1.146, 17.486], [4.43, 7.396, 16.595], [8.491, 4.851, 21.456], [7.356, 4.108, 19.601], [0.434, 2.957, 19.27], [3.844, -0.088, 16.825], [0.832, 6.397, 19.286], [2.795, 4.784, 21.516], [0.284, 2.996, 22.896], [-0.167, 8.113, 19.256], [8.154, 8.15, 21.862], [9.668, 1.03, 23.183], [0.442, 6.312, 16.033], [9.903, 4.724, 19.684], [7.593, 9.009, 16.32], [7.151, 9.944, 21.859], [3.396, 8.592, 17.8], [9.688, 4.821, 23.236], [1.524, 9.649, 17.782], [5.168, 7.999, 21.078], [7.192, 6.5, 20.827], [4.244, 0.948, 19.574], [3.714, 6.374, 22.577], [4.079, 10.131, 21.763], [1.982, 8.605, 14.762], [5.108, 8.906, 18.768], [5.513, 3.408, 14.71], [1.885, 6.417, 17.516], [6.561, 1.672, 21.015], [0.46, 9.88, 22.789], [2.205, 3.14, 13.306], [6.023, 7.98, 15.909], [8.579, 9.77, 14.78], [7.908, 5.267, 15.009], [0.63, 2.802, 15.186], [9.522, 0.63, 15.758], [5.267, 9.398, 14.869], [6.202, 6.196, 13.148], [4.095, 3.058, 16.233], [3.012, 10.07, 12.681], [1.59, 0.692, 15.331], [0.42, 10.036, 16.306], [7.104, 4.599, 13.557], [5.576, 9.191, 10.781], [6.519, 1.301, 16.067], [6.178, 7.435, 19.468], [9.648, 6.189, 17.69], [2.675, 5.664, 13.412], [9.407, 10.083, 17.965], [9.62, 4.83, 15.463]]}, "notes_on_the_results": {"known_limit": "Where our DFT code holds a lanthanide's 4f shell in the core, it uses pslibrary's PAW files with an added f projector. That projector was set by agreement with VASP, so a repeat in VASP isn't wholly independent. "}, "run_times": ["melt and quench of 2 cells with the learned potential PET-MAD, 64 runs (164 atoms): 2,189 to 5,315 s each on 4 vCPUs (AMD EPYC, Intel Xeon).", "r²SCAN relaxation in our DFT code, 127 runs (164 atoms): 112 to 1,288 s each on 16 vCPUs (AMD EPYC, Intel Xeon).", "HSE06 single point in our DFT code, 4 runs (164 atoms): 423 to 804 s each on 16 vCPUs (AMD EPYC, Intel Xeon).", "r²SCAN relaxation in our DFT code (164 atoms): 599 s on 16 vCPUs (AMD EPYC)."]}